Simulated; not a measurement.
{"formula": "K3Ta2AsSe11", "space_group": "Cc", "property": "relaxed structure and ground state", "method": {"name": "r²SCAN+rVV10", "program": "dft", "spin_orbit_shift_from": {"band gap": "r²SCAN+rVV10+SOC", "formation energy": "r²SCAN+rVV10+SOC"}, "in_general": "The crystal is relaxed with density functional theory in a plane-wave PAW code, using r²SCAN+rVV10, with spin. That is r²SCAN, a meta-GGA functional, with the nonlocal rVV10 term for dispersion forces. DFT starts from a learned potential's guess (PET-MAD or PET-OMat) where that lies near the starting structure, and from the starting structure too where the guess goes far. A few collinear magnetic orders are tried wherever a moment survives, and the relaxation keeps the starting symmetry unless such an order lowers it. All this is at 0 K, for perfectly ordered crystals, without zero-point energy, spin–orbit coupling or a Hubbard U."}, "values": {"volume_Å3_per_atom": 27.6, "density_g_per_cm3": 5.04, "formation_energy_eV_per_atom": -0.844, "cohesive_energy_eV_per_atom": 3.92, "band_gap_eV": 1.45, "least_direct_gap_eV": 1.5, "formation_energy_with_spin_orbit_eV_per_atom": -0.842, "band_gap_with_spin_orbit_eV": 1.41, "magnetic_order": "none"}, "structure": {"cell": {"a": 14.902, "b": 12.882, "c": 9.946, "beta": 100.61}, "sites": [["K", "4a", 0, 0.0674, 0], ["K", "4a", 0.1174, 0.417, 0.7547], ["K", "4a", 0.2431, 0.0751, 0.6626], ["Ta", "4a", 0.1988, 0.2286, 0.2728], ["Ta", "4a", 0.3832, 0.2921, 0.0878], ["As", "4a", 0.4604, 0.1495, 0.8173], ["Se", "4a", 0.0372, 0.1703, 0.6742], ["Se", "4a", 0.087, 0.3117, 0.0724], ["Se", "4a", 0.1174, 0.3497, 0.4268], ["Se", "4a", 0.1271, 0.076, 0.3299], ["Se", "4a", 0.2031, 0.2019, 0.0127], ["Se", "4a", 0.2986, 0.4656, 0.0264], ["Se", "4a", 0.3078, 0.4062, 0.2521], ["Se", "4a", 0.332, 0.248, 0.4838], ["Se", "4a", 0.3683, 0.1554, 0.2945], ["Se", "4a", 0.3915, 0.3159, 0.8284], ["Se", "4a", 0.395, 0.0922, 0.0123]], "relaxed_in": "r²SCAN+rVV10", "starting_structure": "a measured one from the Crystallography Open Database", "before_relaxation": {"space_group": "Cc", "cell": {"a": 14.924, "b": 12.938, "c": 9.943, "beta": 100.32}, "sites": [["K", "4a", 0, 0.0675, 0], ["K", "4a", 0.1196, 0.4193, 0.7515], ["K", "4a", 0.2468, 0.0768, 0.6657], ["Ta", "4a", 0.2014, 0.2274, 0.272], ["Ta", "4a", 0.3861, 0.2904, 0.0871], ["As", "4a", 0.4651, 0.1494, 0.818], ["Se", "4a", 0.0383, 0.1704, 0.6733], ["Se", "4a", 0.0902, 0.3098, 0.0718], ["Se", "4a", 0.1208, 0.3481, 0.4265], ["Se", "4a", 0.1297, 0.0765, 0.3289], ["Se", "4a", 0.2062, 0.2015, 0.0126], ["Se", "4a", 0.3006, 0.4625, 0.0241], ["Se", "4a", 0.3089, 0.4046, 0.2488], ["Se", "4a", 0.3337, 0.2471, 0.4821], ["Se", "4a", 0.3703, 0.1554, 0.2944], ["Se", "4a", 0.3952, 0.3136, 0.828], ["Se", "4a", 0.4006, 0.0925, 0.0125]]}}, "measured": ["Measured at an unlisted temperature: a = 14.924 Å, b = 12.938 Å, c = 9.943 Å and β = 100.32° (Do and Kanatzidis, Journal of Alloys and Compounds 381, 41, 2004; COD 1536479). The relaxed volume is 0.6% smaller. In the measured cell, the relaxed fractional coordinates put every atom within 0.05 Å of its measured place."], "notes_on_the_results": {"notes": ["Relaxed K₃Ta₂AsSe₁₁: space group Cc, 34 atoms in the primitive cell, 27.60 Å³ per atom, 5.04 g/cm³", "Neighbours: K1 has 10 Se at 3.32 to 3.87 Å [1 more Se at 4.18 Å]. K2 has 10 Se at 3.37 to 3.93 Å and 1 As at 3.92 Å [2 more Se at 4.12 to 4.22 Å]. K3 has 10 Se at 3.26 to 3.99 Å and 1 As at 3.46 Å [2 more Se at 4.46 to 4.53 Å]. Ta1 has 7 Se at 2.36 to 2.83 Å [distorted TaSe₇ pentagonal bipyramid]. Ta2 has 7 Se at 2.35 to 2.89 Å [distorted TaSe₇ pentagonal bipyramid]. As has 3 Se (2 at 2.39 and 1 at 2.44 Å) and 2 K at 3.46 and 3.92 Å. Se1 and Se4 have 1 Ta at 2.35 to 2.36 Å and 4 K at 3.26 to 3.64 Å. Se2 has 1 Se at 2.39 Å, 1 Ta at 2.58 Å (Se–Se–Ta 63°) and 3 K (1 at 3.43, 1 at 3.54 and 1 at 3.93 Å). Se3 has 1 As at 2.39 Å, 1 Ta at 2.63 Å (As–Se–Ta 105°) and 2 K at 3.37 and 3.46 Å. Se5 has 1 Se at 2.39 Å, 2 Ta at 2.62 and 2.89 Å and 4 K at 3.47 to 3.99 Å. Se6 and Se8 have 1 Se at 2.35 to 2.37 Å, 1 Ta at 2.58 to 2.62 Å (Se–Se–Ta 63 to 64°) and 2 K at 3.28 to 3.51 Å. Se7 and Se9 have 1 Se at 2.35 to 2.37 Å, 2 Ta at 2.60 to 2.83 Å and 2 K at 3.43 to 3.92 Å. Se10 has 1 As at 2.39 Å, 1 Ta at 2.62 Å (As–Se–Ta 92°) and 2 K at 3.87 and 3.99 Å. Se11 has 1 As at 2.44 Å, 1 Ta at 2.70 Å (As–Se–Ta 89°) and 3 K (1 at 3.64, 1 at 3.72 and 1 at 3.79 Å). The shortest Ta–Ta distance is 3.67 Å.", "Formation energy: −0.844 eV per atom, from bcc K (space group Im-3m), bcc Ta (space group Im-3m), grey As (space group R-3m) and trigonal Se (space group P3_121).", "Magnetism: no moments survive from a start with parallel spins.", "Band gap (r²SCAN+rVV10): 1.45 eV, indirect, from a point near k = (0, 0.65, 0) to a point near k = (0.85, 0, −0.58). The least direct gap is 1.50 eV, at a point near k = (0.73, 0.07, −0.58). Here k is in the reciprocal axes of the conventional cell.", "Band gap in r²SCAN+rVV10, with spin–orbit coupling: 1.41 eV, against 1.45 eV without it. With it the least direct gap is 1.46 eV.", "In r²SCAN+rVV10 the coupling raises the formation energy by 0.002 eV per atom, to −0.842."]}, "run_times": {"this_calculation": ["The learned potential PET-MAD, first guess at the structure, which DFT may not use (34 atoms): 11 s on 4 vCPUs (Intel Xeon).", "r²SCAN+rVV10 single point, 2 runs (34 atoms): 20 s (12 k-points, spin-polarised) and 41 s (45 k-points) on 16 vCPUs.", "r²SCAN+rVV10 single point (34 atoms, 9 k-points): 42 s on 4 vCPUs (Intel Xeon).", "r²SCAN+rVV10 relaxation (34 atoms, 12 k-points, 8 steps): 44 s on 16 vCPUs (Intel Xeon).", "r²SCAN+rVV10 single point with band energies, 3 runs (34 atoms, 12 k-points): from 58 s (bands at 60 k-points) to 2.4 min (bands at 67 k-points) on 16 vCPUs, summing to 4.4 min.", "r²SCAN+rVV10+SOC single point with band energies (34 atoms, 9 k-points, bands at 15 k-points): 81 s on 16 vCPUs (AMD EPYC).", "Together these used 2.1 vCPU-hours."]}}